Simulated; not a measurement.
{"formula": "C14H12BrClN2O4", "space_group": "P2_1", "property": "orbital make-up of the electronic states", "method": {"name": "r²SCAN+rVV10, with Löwdin's projections of the states", "program": "our DFT code", "known_error": "In our tests on 61 crystals, our DFT code and VASP agreed within 0.05 eV on a centre and 1 point on a share nine times in ten, but another choice of orbitals often changes a share by 10 to 60% of itself, and typically moves a centre by 0.1 eV, or by 0.3 for an early metal's d and 0.7 for a metal's p."}, "notes": ["Our DFT code projects the states on free atoms' orbitals, made orthogonal by Löwdin's method, and our own script averages over energy, so counts and shares are approximate.", "A shell's centre is the mean energy of the middle 80% of its filled states, over all its element's atoms, and its marks are the means around their 10% and 90% points. Its count includes its share of the bonds, so a formally empty shell has one too.", "What a shell has below the lowest energy that is counted, as in the 2s bands of N, O and F, is left out, so its count can be short.", "Energies are from the valence-band top, and states are counted down to −12 eV. A shell may have gaps between its marks, so its centre is a mean and needn't be a level. Weight in a distant band can pull a mark far out, and the centre too.", "The shares of the highest filled and the lowest empty state are means over any states that are degenerate with them. Those within 0.3 eV can differ, since a flatter band nearby can outweigh that state.", "The rest of the states lies in shells that aren't named, such as most elements' outer s, or in no orbital, as between the atoms.", "These states are calculated without spin–orbit coupling, which would split Br 4p.", "The remaining notes are on the crystal's structure and ground state.", "In a crystal of molecules, the gap in r²SCAN+rVV10 was typically 35 to 45% narrower than by G₀W₀ in our tests."], "values": {"filled_shells": {"C 2p": {"electrons_per_atom": 2.6, "centre_eV": -5.04, "lower_mark_eV": -9.2, "upper_mark_eV": -1.3}, "H 1s": {"electrons_per_atom": 0.7, "centre_eV": -5.52, "lower_mark_eV": -9.6, "upper_mark_eV": -2.5}, "O 2p": {"electrons_per_atom": 4.3, "centre_eV": -4.04, "lower_mark_eV": -7.9, "upper_mark_eV": -1.1}, "N 2p": {"electrons_per_atom": 3.4, "centre_eV": -4.57, "lower_mark_eV": -9.6, "upper_mark_eV": -0.9}, "Br 4p": {"electrons_per_atom": 5.0, "centre_eV": -2.01, "lower_mark_eV": -5.1, "upper_mark_eV": -0.4}, "Cl 3p": {"electrons_per_atom": 5.1, "centre_eV": -2.56, "lower_mark_eV": -5.5, "upper_mark_eV": -1.6}}, "shares_within_0.3_eV_of_the_valence_band_top_percent": {"C 2p": 59, "Br 4p": 33, "N 2p": 3, "O 2p": 2, "H 1s": 1, "the rest": 1}, "shares_within_0.3_eV_of_the_conduction_band_bottom_percent": {"C 2p": 53, "O 2p": 27, "N 2p": 15, "H 1s": 1, "the rest": 4}, "shares_of_the_highest_filled_state_percent": {"C 2p": 62, "Br 4p": 35, "N 2p": 1, "the rest": 1}, "shares_of_the_lowest_empty_state_percent": {"C 2p": 54, "O 2p": 26, "N 2p": 16, "H 1s": 1, "the rest": 3}}, "structure": {"cell": {"a": 11.355, "b": 4.842, "c": 13.227, "beta": 92.01}, "sites": [["C", "2a", 0.0799, -0.0131, 0.4101], ["C", "2a", 0.1244, 0.2672, 0.1296], ["C", "2a", 0.1739, 0.0655, 0.0692], ["C", "2a", 0.1866, 0.1075, 0.5587], ["C", "2a", 0.1932, 0.4095, 0.2011], ["C", "2a", 0.2346, 0.1803, 0.7974], ["C", "2a", 0.27, 0.302, 0.607], ["C", "2a", 0.2894, 0.33, 0.7134], ["C", "2a", 0.2934, 0.0119, 0.0819], ["C", "2a", 0.3132, 0.3525, 0.2131], ["C", "2a", 0.3416, 0.5, 0.5677], ["C", "2a", 0.3636, 0.151, 0.1531], ["C", "2a", 0.3673, 0.6119, 0.4658], ["C", "2a", 0.3896, 0.514, 0.2872], ["H", "2a", -0.0079, 0.0007, 0.4401], ["H", "2a", 0.0314, 0.3147, 0.1203], ["H", "2a", 0.0781, 0.0555, 0.3319], ["H", "2a", 0.1137, 0.7765, 0.4174], ["H", "2a", 0.1206, 0.9542, 0.0133], ["H", "2a", 0.1536, 0.5686, 0.2467], ["H", "2a", 0.2244, 0.9614, 0.7815], ["H", "2a", 0.2844, 0.2146, 0.868], ["H", "2a", 0.3652, 0.2246, 0.4068], ["H", "2a", 0.3694, 0.7339, 0.282], ["H", "2a", 0.457, 0.1079, 0.1614], ["H", "2a", 0.4825, 0.4876, 0.2702], ["O", "2a", 0.1468, 0.9096, 0.6023], ["O", "2a", 0.1577, 0.1766, 0.4634], ["O", "2a", 0.3839, 0.8632, 0.4572], ["O", "2a", 0.3981, 0.6346, 0.6433], ["N", "2a", 0.3652, 0.5268, 0.7354], ["N", "2a", 0.3701, 0.4299, 0.3907], ["Br", "2a", 0.3654, 0.7486, 0.9972], ["Cl", "2a", 0.0886, 0.3163, 0.8153]], "relaxed_in": "r²SCAN+rVV10", "starting_structure": "a measured one from the Crystallography Open Database"}, "ground_state": {"method": "r²SCAN+rVV10", "program": "our DFT code", "energy_above_hull_meV_per_atom": 329, "magnetic_order": "none"}, "run_times": {"this_property": ["Our DFT code, r²SCAN+rVV10 single point with density of states (68 atoms, 45 k-points, 300-point k-mesh for the density of states): 4.1 min on 16 vCPUs (AMD EPYC)."]}}